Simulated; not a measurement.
{"formula": "GaCrSnO6", "space_group": "P4_2nm", "property": "lattice thermal conductivity", "of": {"temperature_K": 600}, "method": {"name": "the phonons' Boltzmann equation with three-phonon, four-phonon and isotope scattering but none by electrons or spins, and wave-like tunnelling between branches, on forces from r²SCAN+U", "program": "The DFT code, phono3py 4.13 and FourPhonon 1.3, with our own scripts for the force constants", "known_error": "In our test of r²SCAN near 300 K on 7 crystals with such strongly damped phonons, it was typically a factor of 1.4 from the measured value, and mostly too low. None of those was a metal or a magnet, or held hydrogen."}, "notes": ["The crystal is taken as perfectly ordered, and any mixing of its elements on one kind of site, as in a solid solution, would usually lower the conductivity, and greatly if their masses differ widely.", "The conductivity is a mean over directions, for the perfect lattice as it is at 0 K, whether or not that survives to this temperature.", "The force constants were fitted to the forces in 76 randomly displaced supercells, without the long-range forces of Born charges, which need a gap.", "The forces are those of the ferromagnetic state that was calculated, at 0 K. Heat that the spins carry is left out, and so is their scattering of phonons. That scattering would lower the lattice's part, above all where the spins are disordered.", "The strongest bonds set the cubic forces' share, which says little of a loosely held atom.", "The carriers' medians are weighted by the heat that each mode carries, and that of the free path needn't be the product of the other two. These medians follow whichever modes still carry the heat, so more scattering can raise them.", "Branches are counted from the lowest at each wavevector.", "The phonons' mesh has 405 wavevectors, and a listed mode's share of the heat is that of all its equivalent wavevectors together. The modes nearest Γ also stand for the longer waves that the mesh misses, so their shares, and those of the lowest frequencies, depend on the mesh.", "Tunnelling between branches is in the conductivity, and is left out of the shares of the heat and of the medians.", "The heat capacity and the diffusivity too are the vibrations' alone.", "The supercells' electrons are smeared by 0.2 eV, which weakens any anomaly that comes from the Fermi surface.", "Wavevectors q are in the reciprocal axes of the conventional cell.", "The values leave out spin–orbit coupling.", "The remaining notes are on the crystal's structure and ground state.", "r²SCAN+U can choose the wrong magnetic order, or give one to a crystal that really has none."], "caution": "Some of these results are doubtful; see the notes after them.", "structure": {"cell": {"a": 4.545, "c": 9.075}, "sites": [["Ga", "2a", 0, 0, 0], ["Cr", "2a", 0, 0, 0.3328], ["Sn", "2a", 0, 0, 0.6663], ["O", "4c", 0.1851, 0.1851, 0.1726], ["O", "4c", 0.1962, 0.1962, 0.4874], ["O", "4c", 0.2119, 0.2119, 0.8376]], "relaxed_in": "r²SCAN+U (U = 1 eV on Cr)", "starting_structure": "a calculated one from the Alexandria database"}, "values": {"conductivity_W_per_m_K": 3.3, "conductivity_by_axis_W_per_m_K": {"a": 3.3, "b": 3.3, "c": 3.4}, "isotopically_pure_conductivity_W_per_m_K": 3.3, "conductivity_in_100_nm_grains_W_per_m_K": 3.0, "conductivity_by_axis_within_one_100_nm_grain_W_per_m_K": {"a": 3.0, "b": 3.0, "c": 2.9}, "frequency_below_which_heat_is_carried_in_100_nm_grains_cm-1": {"50%": 103, "90%": 285}, "percent_of_heat_by_the_lowest_three_branches_in_100_nm_grains": 55, "lattice_thermal_diffusivity_mm2_per_s": 0.91, "isochoric_heat_capacity_MJ_per_m3_K": 3.66, "heat_carriers": {"median_free_path_nm": 4.6, "median_speed_km_per_s": 3.6, "median_lifetime_ps": 1.5, "percent_of_heat_capacity_that_carries_half_the_heat": 1.2}, "frequency_below_which_heat_is_carried_cm-1": {"50%": 91, "90%": 264}, "percent_of_heat_by_frequency_cm-1": {"0 to 50": 17, "50 to 100": 37, "100 to 150": 20, "150 to 200": 9, "200 to 250": 6, "250 to 300": 3, "300 to 350": 2, "350 to 400": 1, "over 400": 5}, "percent_of_heat_by_branch": {"1": 21, "2": 20, "3": 20, "4": 5, "5": 6, "6": 1, "7 to 54": 28}, "modes_that_carry_the_most_heat": [{"branch": 3, "at": "q = (0, 0, 1/5)", "equivalent_wavevectors": 2, "frequency_cm-1": 62, "speed_km_per_s": 8.3, "lifetime_ps": 12, "percent_of_heat": 6.1}, {"branch": 1, "at": "q = (1/9, 0, 0)", "equivalent_wavevectors": 4, "frequency_cm-1": 34, "speed_km_per_s": 4.0, "lifetime_ps": 20, "percent_of_heat": 5.8}, {"branch": 3, "at": "q = (1/9, 0, 1/5)", "equivalent_wavevectors": 8, "frequency_cm-1": 82, "speed_km_per_s": 7.1, "lifetime_ps": 3.2, "percent_of_heat": 4.5}, {"branch": 3, "at": "q = (1/9, 0, 0)", "equivalent_wavevectors": 4, "frequency_cm-1": 53, "speed_km_per_s": 6.1, "lifetime_ps": 4.5, "percent_of_heat": 2.9}, {"branch": 2, "at": "q = (1/9, 1/9, 0)", "equivalent_wavevectors": 4, "frequency_cm-1": 47, "speed_km_per_s": 3.8, "lifetime_ps": 12, "percent_of_heat": 2.5}, {"branch": 2, "at": "q = (1/9, 0, 1/5)", "equivalent_wavevectors": 8, "frequency_cm-1": 54, "speed_km_per_s": 4.9, "lifetime_ps": 3.2, "percent_of_heat": 2.2}, {"branch": 1, "at": "q = (1/9, 0, 1/5)", "equivalent_wavevectors": 8, "frequency_cm-1": 41, "speed_km_per_s": 3.5, "lifetime_ps": 6.0, "percent_of_heat": 2.1}, {"branch": 2, "at": "q = (1/9, 0, 0)", "equivalent_wavevectors": 4, "frequency_cm-1": 46, "speed_km_per_s": 5.5, "lifetime_ps": 3.4, "percent_of_heat": 1.9}], "heat_capacity_weighted_anharmonic_linewidth_percent_of_frequency": 6.8, "cubic_forces_at_classical_thermal_displacements_percent_of_harmonic": 22, "four_phonon_percent_of_heat_carrying_phonons_scattering": 12, "tunnelling_percent_of_conductivity": 27}, "ground_state": {"method": "r²SCAN+U", "program": "dft", "energy_above_hull_meV_per_atom": 123, "magnetic_order": "ferromagnetic", "kind_of_order_is_decided_in_this_method": false}, "notes_on_the_results": {"notes": ["In r²SCAN+U the crystal has no gap, or one of under 0.1 eV. Heat that electrons carry, which is most of a good metal's, is left out, and so is their scattering of phonons. In our test, InAs, InSb and black phosphorus, whose calculated gaps are under 0.1 eV, came within 13% of their measured conductivities. Cu, TiC and θ-TaN came within 15% of the lattice's part in published calculations that have that scattering, but W was 4 times as high. Al was about 2 to 3.5 times as high as published even without it. TiN, HfN, TaC and NbC, which were checked for their high values, were 4 to 9 times as high as published lattice parts.", "The conductivity would be 11% higher without four-phonon scattering, and unchanged in the relaxation-time approximation.", "Our own correction for the longest sound waves, which phono3py's mesh samples poorly, gives 10% of the conductivity.", "The grains' walls are taken to scatter every phonon. The conductivity in grains includes 0.90 W/(m K) of tunnelling, which was calculated again with the walls' scattering added to the modes' widths. The values by axis within one grain include tunnelling.", "Tunnelling isn't calculated again for the mean values without four-phonon scattering and with one isotope of each element, but is held at 0.90 W/(m K).", "By the fitted force constants, the lowest optical mode at Γ is 99 cm⁻¹, moving the atoms mostly perpendicular to c, with 56% of its kinetic energy on Sn, 25% on Cr and 12% on O; and the lowest mode of the waves that double the cell, at A, is 52 cm⁻¹, moving the atoms mostly perpendicular to c, with 49% of its kinetic energy on Sn, 25% on Ga and 21% on Cr. A mode can be low because its atoms are heavy, so these shares needn't show which atom is held most loosely. But a separate calculation by frozen waves gave 55 cm⁻¹ for the lowest optical mode at Γ and 24 cm⁻¹ for the lowest mode of the waves that double the cell. So at least one of the two calculations is off there, and the conductivity may be too.", "At 600 K its phonons are strongly damped. Heat then also shifts their frequencies, which is left out, and can change the value by a third or more.", "A separate calculation of its harmonic spectrum, by frozen waves, found no imaginary mode at its own wavevectors.", "The remaining notes are on the crystal's structure and ground state.", "The magnetic order is undecided, since the lowest states are too close to rank with confidence.", "The crystal comes out as a metal with its U, which suits insulators: a U favours moments, and an order of charges or orbitals that would open a gap can be missed."]}, "run_times": {"this_property": ["Drawing of randomly displaced supercells: 2 s on 4 vCPUs (Intel Xeon).", "r²SCAN+U single point, 82 runs (spin-polarised): from 49 s (54 atoms, 36 k-points) to 6.8 min (90 atoms, 4×4×4 k-mesh) on 16 vCPUs, summing to 3.1 h.", "phono3py and FourPhonon, phonon Boltzmann transport with three-phonon scattering and randomly sampled four-phonon processes, after a fit of force constants to given forces (18 atoms, 405 three-phonon q-points): 3.2 min on 16 vCPUs (AMD EPYC).", "Together these used 50 vCPU-hours."]}}